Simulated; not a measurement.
{"formula": "Zr2Rh3Ir3", "space_group": "Pmmm", "property": "relaxed structure and formation energy", "method": {"name": "r²SCAN", "program": "dft", "known_error": "On alloys and other crystals with few anions or none in our tests, it missed measured formation enthalpies by 0.05 eV per atom and volumes by 1.5% on average. Its competing phases and elements may have used any of our builds. Put on one zero, their energies agreed within 0.13 meV per atom in nine of ten, but about one magnetic run in fifty ended in another state."}, "notes": ["A learned potential took the relaxation's first steps, and DFT finished it. No distortion of lower symmetry was looked for, except any that an order of spins or orbitals brings, so the crystal may be unstable against one.", "The values with spin–orbit coupling rest on a further run, with no atom moved. All the others leave it out.", "The hull is built from a list of measured and predicted phases of these elements, in the same method. Most of those were relaxed by a learned potential and then loosely by DFT, which in a few left the potential's cell as it was.", "In our tests the cohesive energies of 22 transition metals missed by 0.4 eV per atom on average, and a compound carries its elements' errors in proportion.", "The states at the Fermi level are averaged over about 0.1 eV.", "A label such as Rh1 counts that element's sites, in the structure's order.", "The formation energy is relative to ω-Zr (lower in r²SCAN than its usual form), fcc Rh and fcc Ir."], "structure": {"cell": {"a": 3.938, "b": 3.938, "c": 7.901}, "sites": [["Zr", "2q", 0, 0, 0.249], ["Rh", "1b", 0.5, 0, 0], ["Rh", "2t", 0.5, 0.5, 0.25], ["Ir", "1d", 0.5, 0, 0.5], ["Ir", "1e", 0, 0.5, 0], ["Ir", "1g", 0, 0.5, 0.5]], "relaxed_in": "r²SCAN", "before_relaxation": {"source": "a calculated one from the Alexandria database", "space_group": "Pmmm", "cell": {"a": 3.972, "b": 3.974, "c": 7.968}, "sites": [["Zr", "2q", 0, 0, 0.2494], ["Rh", "1b", 0.5, 0, 0], ["Rh", "2t", 0.5, 0.5, 0.2502], ["Ir", "1d", 0.5, 0, 0.5], ["Ir", "1e", 0, 0.5, 0], ["Ir", "1g", 0, 0.5, 0.5]]}}, "values": {"formation_energy_eV_per_atom": -0.773, "energy_above_hull_meV_per_atom": 0, "cohesive_energy_eV_per_atom": 6.91, "band_gap_eV": 0.0, "states_at_fermi_level_per_eV_per_atom": 0.68, "unenhanced_sommerfeld_coefficient_mJ_per_K2_per_mol_of_atoms": 1.61, "density_g_per_cm3": 14.47, "volume_Å3_per_atom": 15.32, "magnetic_order": "none", "formation_energy_with_spin_orbit_eV_per_atom": -0.769, "band_gap_with_spin_orbit_eV": 0.0, "states_at_fermi_level_with_spin_orbit_per_eV_per_atom": 0.69, "dimensions_of_bonding": 3, "is_polar": false, "nearest_neighbours_Å": {"Ir–Ir": 2.78, "Zr–Ir": 2.78, "Zr–Rh": 2.78}, "neighbours": {"Zr": "6 Ir (2 at 2.78, 2 at 2.79 and 2 at 2.80 Å) and 6 Rh at 2.78 Å [cuboctahedron]", "Rh1": "4 Zr at 2.78 Å, 4 Ir at 2.78 Å and 4 Rh at 2.79 Å [cuboctahedron]", "Rh2": "4 Zr at 2.78 Å, 2 Rh at 2.79 Å and 6 Ir at 2.79 Å [cuboctahedron]", "Ir1": "4 Ir at 2.78 Å, 4 Rh at 2.79 Å and 4 Zr at 2.80 Å [cuboctahedron]", "Ir2": "4 Zr at 2.78 Å and 8 Rh (4 at 2.78 and 4 at 2.79 Å) [cuboctahedron]", "Ir3": "4 Ir at 2.78 Å, 4 Rh at 2.79 Å and 4 Zr at 2.79 Å [cuboctahedron]"}, "shortest_distances_of_other_pairs_Å": {"Zr–Zr": 3.93}, "lowest_mixture_of_other_formulas": [{"formula": "ZrRhIr2", "space_group": "P4/mmm", "share_of_atoms": 0.667, "formation_energy_eV_per_atom": -0.785, "structure_is_by_analogy": true}, {"formula": "Zr2Rh5Ir", "space_group": "Pbam", "share_of_atoms": 0.333, "formation_energy_eV_per_atom": -0.752, "structure_is_by_analogy": true}], "energy_above_that_mixture_meV_per_atom": 0}, "notes_on_the_results": {"notes": ["No lower state came from starting with parallel or opposed spins."]}, "run_times": {"relaxation_and_ground_state": ["The learned potential PET-MAD, first guess at the structure, which DFT may not use (8 atoms): 11 s on 4 vCPUs (AMD EPYC).", "r²SCAN single point, 11 runs (8 atoms): from 15 s (320 k-points, light settings) to 36 s (700 k-points) on 4 vCPUs (Intel Xeon), summing to 4.7 min.", "r²SCAN single point, 2 runs (16 atoms, spin-polarised, light settings): 23 s (150 k-points) and 56 s (160 k-points) on 16 vCPUs (Intel Xeon).", "r²SCAN relaxation, 2 runs (8 atoms): 12 s (294 k-points, 5 steps) and 17 s (700 k-points, 3 steps) on 16 vCPUs (Intel Xeon).", "r²SCAN single point with band energies (8 atoms, 392 k-points, bands at 296 k-points): 19 s on 16 vCPUs (Intel Xeon).", "r²SCAN single point with density of states (8 atoms, 144 k-points, 1,152-point k-mesh for the density of states): 46 s on 4 vCPUs (Intel Xeon).", "r²SCAN+SOC single point with density of states (8 atoms, 144 k-points, 1,152-point k-mesh for the density of states): 43 s on 16 vCPUs (Intel Xeon).", "Together these used 68 vCPU-minutes."]}}